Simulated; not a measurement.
{"formula": "Sc3Pd2Si4", "space_group": "C2/m", "property": "electric field gradients and quadrupole couplings", "method": {"name": "r²SCAN", "program": "our DFT code", "known_error": "In our tests on 74 crystals, 83 quadrupole couplings of various elements lay typically 10% from the measured ones, and within 25% four times in five, though small ones can be far off."}, "notes": ["The gradients are for atoms at rest. Vzz is the tensor's principal value of largest size. A coupling is the size of eQVzz/h, for the isotope's tabulated quadrupole moment Q (Stone, IAEA, INDC(NDS)-0833, 2021). A site's number counts its element's sites in the structure's order.", "The gradient at Pd is what is left of large parts that cancel. In our repeats of gradients over 0.3 × 10²¹ V/m² that passed our other checks, our DFT code's and VASP's sizes differed by over a quarter at 3 of 36 sites of Pd and 12 of 55 of Pt."], "caution": "Some of these results are doubtful; see the notes after them.", "values": {"sites": {"Sc1": {"Vzz_1e21_V_per_m2": -1.37, "asymmetry": 0.59, "Vzz_axis": "at 59° to its shortest bond (to Si)", "isotope": "45Sc", "quadrupole_coupling_size_MHz": 7.31, "highest_NQR_line_MHz": 1.51}, "Sc2": {"Vzz_1e21_V_per_m2": -0.84, "asymmetry": 0.6, "Vzz_axis": "towards a neighbouring Si", "isotope": "45Sc", "quadrupole_coupling_size_MHz": 4.47, "highest_NQR_line_MHz": 0.922}, "Pd": {"Vzz_1e21_V_per_m2": -4.3, "asymmetry": 0.65, "isotope": "105Pd", "quadrupole_coupling_size_MHz": 68.7, "highest_NQR_line_MHz": 19.2}, "Si1": {"Vzz_1e21_V_per_m2": -2.86, "asymmetry": 0.36}, "Si2": {"Vzz_1e21_V_per_m2": -3.87, "asymmetry": 0.5}}}, "structure": {"cell": {"a": 10.244, "b": 4.008, "c": 7.79, "beta": 109.06}, "sites": [["Sc", "2a", 0, 0, 0], ["Sc", "4i", 0.3761, 0, 0.3049], ["Pd", "4i", 0.3178, 0, 0.6501], ["Si", "4i", 0.0756, 0, 0.4099], ["Si", "4i", 0.2816, 0, 0.9369]], "relaxed_in": "r²SCAN", "starting_structure": "a calculated one from the Open Quantum Materials Database"}, "ground_state": {"method": "r²SCAN", "program": "our DFT code", "energy_above_hull_meV_per_atom": 45, "magnetic_order": "none"}, "notes_on_the_results": {"notes": ["At Pd, Si1 and Si2, a coarser mesh of k-points may change the gradient by up to a quarter, or by 0.04 × 10²¹ V/m² where it is small."]}, "run_times": {"this_property": ["Our DFT code, r²SCAN single point with electric field gradients, 2 runs (9 atoms): 15 s (1,280 k-points) and 23 s (2,800 k-points) on 16 vCPUs (AMD EPYC)."]}}